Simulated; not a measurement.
{"formula": "Ba2SrAs4", "space_group": "Fdd2", "property": "point defect", "of": {"defect": "As vacancy", "site": ["As", "16b", 0.0943, 0.3287, 0.9967]}, "method": {"name": "HSE06 supercell at one k-point, with the atoms held where r²SCAN+rVV10 left them after a search in PBEsol, and corrected for its size", "program": "VASP 6.6.1, with our DFT code for the band gap and the permittivities, and pydefect 0.10.1 for the correction"}, "notes": ["A shallow level's depth isn't the hybrid's own, since the model takes its mass and permittivity from the study in r²SCAN."], "caution": "Some of these results are doubtful; see the notes after them.", "structure": {"cell": {"a": 15.409, "b": 18.753, "c": 6.078}, "sites": [["Ba", "16b", -0.0008, 0.168, 0], ["Sr", "8a", 0, 0, 0.5172], ["As", "16b", 0.0819, 0, 0.0145], ["As", "16b", 0.0943, 0.3287, 0.9967]], "relaxed_in": "r²SCAN+rVV10", "starting_structure": "a calculated one, made by putting other elements into a structure from the Materials Project or the Crystallography Open Database and relaxing it with the learned potential PET-OMat"}, "values": {"host_band_gap_eV": 1.18, "stable_charges": [1, 0], "further_charges_may_be_stable": true, "transition_levels": [{"charges": "+1/0", "above_valence_band_eV": 1.16, "below_conduction_band_eV": 0.02, "kind": "shallow donor"}]}, "ground_state": {"method": "r²SCAN+rVV10", "program": "our DFT code", "energy_above_hull_meV_per_atom": 7, "magnetic_order": "none"}, "notes_on_the_results": {"notes": ["Charges from +3 to −1 were calculated, in a supercell of 56 atoms whose images lie 12.2 Å apart. There, at one mean-value k-point, away from Γ, VASP relaxed eight defect structures with PBEsol, and then, with r²SCAN+rVV10, the best at each charge that the defect held. A relaxation stops, often at its first step in the second functional, once it is predicted to gain under 4 meV more in the first or 8 meV in the second, and that gain is counted. One that runs out of steps may have up to 50 meV left. The size correction (after Kumagai and Oba) uses a static permittivity of 13.5 to 18.7 by axis. Of two sites it is on the one that is lowest at a charge of +1, by 0.80 eV in PBEsol. Its other charges were started only there, and on another site its levels may differ.", "VASP then ran HSE06 on three of the defect's structures and on the perfect cell, with the atoms held. Those are the states that were stable in r²SCAN or might become so, and the hybrid hasn't tested any other charge. The valence-band top is the perfect cell's highest level, moved by r²SCAN's step from its k-point to the true top, and the gap of 1.2 eV is HSE06's by our DFT code.", "As the Fermi level rises through the gap, the defect's charge seems to go from +1 to 0. (+1/0) is shallow: no deeper state of its electron was found, and a hydrogen-like model with a calculated band mass of 0.47 free-electron masses binds it by roughly 0.023 eV. No negative state was found to be stable in the gap.", "Counting from the valence-band top, the study from r²SCAN+rVV10's energies, in the same gap, has (+1/0) shallow, about 0.023 eV from the conduction-band bottom by a hydrogen-like model.", "At a charge of +1, its nearest As (at first 2.47 Å away) moves about 0.15 Å inwards.", "In HSE06 some of the charge is in a band at a charge of 0, so that state is left out.", "These further numbers aren't settled. A state at a charge of 0 isn't counted, since some of the charge is in a band. If it is counted, then by HSE06's own states, at +2, +1 and 0, (+1/0) lies 0.05 eV inside the conduction band. The energy of so spread an electron depends on the cell. At its one k-point, the perfect crystal's lowest empty level lies 0.22 eV above the conduction-band bottom, and the electron gains up to 0.07 eV by exchange with itself.", "The study in r²SCAN has these doubts, which the hybrid hasn't tested. A separate search, for the crystal's doping limits, found this defect lower, with a formation energy at the valence-band top of 1.91 eV at a charge of −1, though perhaps on another site. So a stable charge or a level may be missing or wrong here.", "The remaining notes are on the crystal's structure and ground state.", "At its size, the gap in r²SCAN+rVV10 is typically 20 to 40% too narrow, by our tests, and can be under half the real one."], "on_the_method": {"known_error": "This sort of defect wasn't checked systematically, but donors' levels deeper than 0.1 eV were 0.3 eV from measured ones on average, and anion vacancies' 0.5 eV."}}, "run_times": {"this_property": ["Our DFT code, r²SCAN single point, 2 runs (14 atoms): 17 s (24 k-points) and 42 s (96 k-points) on 4 vCPUs (AMD EPYC).", "Our DFT code, r²SCAN single point with band energies (14 atoms, 48 k-points, bands at 88 k-points): 30 s on 16 vCPUs (AMD EPYC).", "Our DFT code, r²SCAN single point with band energies (14 atoms, 48 k-points, bands at 4 k-points): 28 s on 4 vCPUs (AMD EPYC).", "Our DFT code, HSE06 single point with band energies (14 atoms, 45 k-points, bands at 2 k-points): 4.7 min on 16 vCPUs (AMD EPYC).", "Our DFT code, r²SCAN single point with band energies (14 atoms, 75 k-points, bands at 4 k-points): 45 s on 4 vCPUs (Intel Xeon).", "Our DFT code, r²SCAN DFPT Γ-point phonons, permittivity and Born charges with their ground state (14 atoms, 48 k-points, further k-points of its own for the field's response): 2.4 min on 16 vCPUs (AMD EPYC).", "pydefect, finite-size charge corrections, 17 runs: 2 to 3 s each on 4 vCPUs (AMD EPYC), summing to 44 s.", "Its runs, timed or not, include those on the perfect crystal, and the semilocal search for the defect's structures."]}}